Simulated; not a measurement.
{"formula": "BaGeV2O8", "space_group": "P-3", "property": "refractive index and optical absorption", "method": {"name": "r²SCAN by independent particles, moved to HSE06's gap, without excitons, local fields, phonons or spin–orbit coupling", "program": "dft", "known_error": "In our tests on 54 crystals with direct gaps over 1.2 eV, it missed the refractive index measured below the gap by 3% on average, while Abbe numbers were about a quarter too high, and absorption near the edge was often only half the measured."}, "notes": ["The onsets share the error of HSE06's gap. In our tests on 35 oxides of early transition metals to which it gave over 4 eV, HSE06's gap was always wider than the measured one, mostly an edge of absorption, by 1.0 eV on average.", "The remaining notes are on the crystal's structure and ground state.", "In our tests on thirteen oxides of pentavalent V, the gap in r²SCAN was from 13% narrower than the measured one to 30% wider, and more often wider."], "values": {"refractive_index_at_long_wavelengths": 1.96, "electronic_permittivity": 3.85, "refractive_index_at_589_nm": 2.01, "refractive_index_at_589_nm_by_polarisation": {"across c": 2.0, "along c": 2.04}, "birefringence_at_long_wavelengths": 0.04, "birefringence_at_589_nm": 0.041, "abbe_number": 28, "onset_of_direct_absorption_at_1_per_μm_eV": 4.93, "onset_above_band_gap_eV": 0.13, "onset_of_direct_absorption_at_10_per_μm_eV": 5.13, "direct_absorption_at_589_nm_per_μm": 0, "efficiency_of_an_ideal_solar_cell_0.5_μm_thick_by_direct_absorption_percent": 0.0}, "structure": {"cell": {"a": 5.218, "c": 7.249}, "sites": [["Ba", "1a", 0, 0, 0], ["Ge", "1b", 0, 0, 0.5], ["V", "2d", "1/3", "2/3", 0.2788], ["O", "2d", "1/3", "2/3", 0.0511], ["O", "6g", 0.0682, 0.3138, 0.3438]], "relaxed_in": "r²SCAN", "starting_structure": "a calculated one from the Alexandria database"}, "ground_state": {"method": "r²SCAN", "program": "dft", "energy_above_hull_meV_per_atom": 0, "magnetic_order": "none"}, "notes_on_the_results": {"notes": ["Every transition is moved up by 1.18 eV, which makes the least direct gap 4.93 eV, as in HSE06. The band gap in HSE06 is 4.80 eV, and without phonons nothing is absorbed between the two.", "The transition across r²SCAN's least direct gap, at M, is forbidden or nearly so: its Kane energy 2|p|²/m is under 0.01 eV. The first transition at that point whose mean Kane energy is 1 eV or more lies 1.44 eV higher.", "The polarisations' onsets lie close together: their spread, from where one reaches 1 per μm to where all do, is 0.01 eV.", "Up to 12 eV, the mean ε₂, smoothed by 0.1 eV, has peaks of 4.4 at 6.1 eV, 5.7 at 7.3 eV and 5.1 at 9.6 eV."]}, "run_times": {"this_property": ["HSE06 single point with band energies (12 atoms, 36 k-points, bands at 3 k-points): 16 s on 16 vCPUs (AMD EPYC).", "r²SCAN single point with independent-particle optics, 2 runs (12 atoms, 108 k-points): 13 s (1 k-point for the optics, 37 empty bands) and 5.1 min (52 empty bands, k·p interpolation between the k-points) on 4 vCPUs (AMD EPYC).", "Together these used 26 vCPU-minutes."]}}